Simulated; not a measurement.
{"formula": "Bi5V2O12", "space_group": "C2", "property": "effective masses", "method": {"name": "r²SCAN+U without spin–orbit coupling or phonons, as the bare bands' conductivity masses, averaged over each edge's carriers at 300 K", "program": "The DFT code and BoltzTraP2 26.3.1"}, "notes": ["A carrier's mass is the harmonic mean over directions.", "The distance to the next band is the least at one k-point, among the states within 0.1 eV of the edge.", "Spin–orbit coupling on its heavy atoms can change the masses markedly.", "The moments are held in their order, which a real crystal may have lost at 300 K. Another order, even of nearly the same energy, can halve or double a heavy mass.", "Values are capped at 50 mₑ. A heavier mass is only rough, and the interpolation's noise can make it far too light.", "These masses can depend strongly on the U, and with the same U two codes differed by a quarter in one of our tests. Real carriers in such a crystal may hop as small polarons, which are left out.", "The remaining notes are on the crystal's structure and ground state.", "r²SCAN+U can choose the wrong magnetic order, or give one to a crystal that really has none.", "A U can give moments to a compound with one d electron that really has none, as it does the metal SrVO₃, and VO₂, whose ions really pair.", "With a U, an order of the d orbitals can distort a crystal far more than it really does."], "caution": "Some of these results are doubtful; see the notes after them.", "values": {"electron_mass_mₑ": 13, "electron_masses_by_direction_mₑ": {"along c": 5.3, "along b": 34, "normal to the bc plane": "over 50"}, "electron_density_of_states_mass_mₑ": 13, "effective_density_of_conduction_states_at_300_K_per_cm3": 1.1e+21, "distance_to_the_next_conduction_band_of_its_spin_eV": 0.0, "hole_mass_mₑ": 6.5, "hole_masses_by_direction_mₑ": {"along b": 2.4, "at 7° from c": 31, "at 7° from the normal to the bc plane": "over 50"}, "hole_density_of_states_mass_mₑ": 8.2, "effective_density_of_valence_states_at_300_K_per_cm3": 5.8e+20, "distance_to_the_next_valence_band_of_its_spin_eV": 0.28}, "structure": {"cell": {"a": 12.528, "b": 6.049, "c": 7.433, "beta": 107.08}, "sites": [["Bi", "2a", 0, 0, 0], ["Bi", "4c", 0.1852, 0.4963, 0.857], ["Bi", "4c", 0.1881, 0.4968, 0.3297], ["V", "2b", 0, 0.2028, 0.5], ["V", "2b", 0, 0.7365, 0.5], ["O", "4c", 0.0004, 0.0117, 0.6773], ["O", "4c", 0.0015, 0.4977, 0.3229], ["O", "4c", 0.1473, 0.2594, 0.0757], ["O", "4c", 0.1497, 0.2612, 0.5745], ["O", "4c", 0.1512, 0.7447, 0.0754], ["O", "4c", 0.1517, 0.7479, 0.5777]], "relaxed_in": "r²SCAN+U (U = 1 eV on V)", "starting_structure": "a calculated one from the Alexandria database"}, "ground_state": {"method": "r²SCAN+U", "program": "dft", "energy_above_hull_meV_per_atom": 79, "magnetic_order": "antiferromagnetic"}, "notes_on_the_results": {"notes": ["Electrons: 5.26 mₑ along c, 34.3 along b and 170 normal to the bc plane, with a harmonic mean of 13.3. Their density-of-states mass, with all bands and valleys, is 12.6 mₑ. At the edge's own wavevector, the next band of its spin lies 0.15 eV higher. Among the states within 0.1 eV of the edge, that vertical distance falls to zero.", "Holes: 2.37 mₑ along b, 31.3 at 7° from c and 250 at 7° from the normal to the bc plane, with a harmonic mean of 6.55. Their density-of-states mass, with all bands and valleys, is 8.16 mₑ. At the edge's own wavevector, the next band of its spin lies 0.41 eV lower. Among the states within 0.1 eV of the edge, that vertical distance falls to about 0.28 eV.", "The gap of these bands, 1.46 eV, is well under HSE06's, 2.57, but HSE06 can overstate the gaps of such compounds, so either may be the nearer.", "The magnetic cell is twice as large as the crystal's primitive cell. That folds the bands, so the next band can be the same one, brought from another wavevector.", "The remaining notes are on the crystal's structure and ground state.", "The crystal's relaxation began in space group C2/m with 19 atoms in the primitive cell, and didn't keep that symmetry."], "on_the_method": {"known_error": "We have no test on magnets or on bands as narrow as its electrons' and holes', whose masses depend strongly on the functional and the U, and whose real carriers often hop as small polarons."}}, "run_times": {"this_property": ["r²SCAN+U single point with band energies, 6 runs (38 atoms, 72 k-points, spin-polarised): from 70 s (bands at 1 k-point) to 10 min (bands at 320 k-points) on 16 vCPUs (AMD EPYC), summing to 32 min.", "BoltzTraP2, band interpolation and Boltzmann transport (38 atoms, 20 bands, 320 irreducible k-points): 6 s on 4 vCPUs (AMD EPYC).", "Together these used 8.5 vCPU-hours."]}}